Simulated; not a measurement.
{"formula": "K3Ag2Br7", "space_group": "I4/mmm", "property": "orbital make-up of the electronic states", "method": {"name": "r²SCAN+rVV10, with Löwdin's projections of the states", "program": "our DFT code", "known_error": "In our tests on 61 crystals, our DFT code and VASP agreed within 0.05 eV on a centre and 1 point on a share nine times in ten, but another choice of orbitals often changes a share by 10 to 60% of itself, and typically moves a centre by 0.1 eV, or by 0.3 for an early metal's d and 0.7 for a metal's p."}, "notes": ["Our DFT code projects the states on free atoms' orbitals, made orthogonal by Löwdin's method, and our own script averages over energy, so counts and shares are approximate.", "A shell's centre is the mean energy of the middle 80% of its filled states, over all its element's atoms, and its marks are the means around their 10% and 90% points. Its count includes its share of the bonds, so a formally empty shell has one too.", "Energies are from the Fermi level, and states are counted down to −12 eV, or −17 for K 3p and Br 4p. A shell may have gaps between its marks, so its centre is a mean and needn't be a level. Weight in a distant band can pull a mark far out, and the centre too.", "Densities of states are of both spins, and are converged to about 5%, except beside narrow peaks and in dips. Those at the Fermi level are averaged over about 0.1 eV, so beside a steep edge they take in its tail.", "The empty d shell of K isn't projected on, though those of Ca, Sr and Ba are. So the other atoms' figures take in part of that weight, and can read up to about a fifth higher than they would beside one of those three.", "The rest of the states lies in shells that aren't named, such as most elements' outer s, or in no orbital, as between the atoms. Most metals' empty p shells aren't projected on, so their neighbours' counts and shares take in part of that weight.", "These states are calculated without spin–orbit coupling, which would split Br 4p."], "caution": "The crystal's structure or ground state is in some doubt; see the notes after the results.", "values": {"filled_shells": {"K 3p": {"electrons_per_atom": 6.0, "centre_eV": -12.91, "lower_mark_eV": -13.1, "upper_mark_eV": -12.8}, "Ag 4d": {"electrons_per_atom": 9.6, "centre_eV": -3.86, "lower_mark_eV": -5.0, "upper_mark_eV": -1.7}, "Br 4p": {"electrons_per_atom": 5.6, "centre_eV": -2.02, "lower_mark_eV": -4.5, "upper_mark_eV": -0.9}}, "states_at_the_fermi_level_per_eV_per_atom": 0.17, "mean_states_per_eV_per_atom_in_ranges_from_the_fermi_level": {"−1.5 to 0 eV": 0.89, "−0.3 to 0 eV": 0.19, "0 to 0.3 eV": 0.19, "0 to 1.5 eV": 0.11}, "shares_at_the_fermi_level_percent": {"Br 4p": 70, "Ag 4d": 27, "the rest": 3}, "states_at_the_fermi_level_per_eV_per_atom_of_its_element": {"Ag 4d": 0.29, "Br 4p": 0.21}}, "structure": {"cell": {"a": 5.313, "c": 26.458}, "sites": [["K", "2a", 0, 0, 0], ["K", "4e", 0, 0, 0.1778], ["Ag", "4e", 0, 0, 0.3999], ["Br", "2b", 0, 0, 0.5], ["Br", "4e", 0, 0, 0.2995], ["Br", "8g", 0, 0.5, 0.0942]], "relaxed_in": "r²SCAN+rVV10", "starting_structure": "a calculated one from the Alexandria database"}, "ground_state": {"method": "r²SCAN+rVV10", "program": "our DFT code", "energy_above_hull_meV_per_atom": 19, "magnetic_order": "none"}, "notes_on_the_results": {"notes": ["Within 1.5 eV of the Fermi level the density of states, per eV and atom and averaged over about 0.1 eV, is highest (1.99) at −1.20 eV. It stays above half of that from −1.93 to −0.88 eV, which reaches beyond those 1.5 eV. Within 1.5 eV of the Fermi level it is lowest (0.000) at the upper end of that range.", "The remaining notes are on the crystal's structure and ground state.", "By the formula's charges, there are holes on its Ag or its anions, which r²SCAN+rVV10 may spread too far. So the real crystal may have moments or a gap, as most other salts with such holes do in our calculations."]}, "run_times": {"this_property": ["Our DFT code, r²SCAN+rVV10 single point with density of states (12 atoms, 7×7×7 k-mesh, 13×13×13 k-mesh for the density of states): 66 s on 16 vCPUs (Intel Xeon)."]}}